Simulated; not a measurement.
{"material": "amorphous Sn₆₅Ga₃₅ oxide", "nominal_atomic_percent": {"Ga": 12.39, "O": 64.6, "Sn": 23.01}, "how_its_cells_were_made": "The learned potential PET-MAD-S 1.6 cooled 6 melts of about 98 atoms (starting temperature 3300 to 3900 K) at 74 to 86 K/ps, with its pressure corrected to DFT's, to 45% of their starting temperature, and then to 300 K in a few ps. VASP, in r²SCAN+rVV10 without spin, then relaxed each glass's atoms and volume at 0 K. Springs kept the hot anions from pairing. So fast a quench leaves more disorder than a real glass has, and the composition may really crystallise or unmix.", "cell": "Number 6 of 6. One cell's values scatter about the glass's.", "atoms_in_the_cell": {"Ga": 12, "O": 62, "Sn": 22}, "structure": {"method": "A learned potential's quench, last relaxed in r²SCAN+rVV10 by our DFT code.", "cubic_cell_side_angstrom": 10.603, "positions_angstrom": {"Ga": [[5.52, 4.39, 0.78], [5.78, 2.76, 8.4], [8.48, 8.88, 9.56], [1.39, 1.2, 4.54], [2.38, 5.68, 0.77], [9.64, 9.14, 1.47], [4.78, 0.74, 10.55], [1.89, 2.76, 1.23], [8.64, 0.9, 7.54], [6.53, 9.59, 2.52], [8.74, 6.76, 5.27], [7.79, 2.11, 10.56]], "O": [[2.16, 9.55, 7.74], [8.34, 9.59, 2.81], [4.16, 10.32, 9.18], [2.27, 1.97, 3.13], [1.83, 6.88, 9.84], [9.25, 10.19, 0.03], [1.24, 7.19, 6.97], [6.75, 6.23, 0.18], [8.26, 0.27, 5.59], [3.37, 10.05, 3.2], [4.23, 5.84, 0.92], [6.65, 6.85, 7.96], [1.28, 9.86, 10.55], [9.37, 4.67, 1.85], [5.23, 10.1, 6.69], [4.3, 7.71, 6.31], [9.87, 7.99, 8.54], [4.83, 3.97, 9.57], [7.69, 9.8, 8.09], [10.21, 1.21, 3.7], [6.3, 7.82, 2.16], [9.53, 5.26, 9.39], [3.12, 0.41, 5.53], [6.89, 1.84, 7.02], [2.58, 7.96, 4.39], [9.24, 5.2, 6.22], [2.11, 4.14, 10.33], [9.5, 8.38, 5.64], [6.97, 6.69, 5.08], [1.25, 5.39, 4.93], [9.34, 6.67, 3.49], [6.59, 8.88, 10.18], [7.23, 3.87, 0.02], [3.47, 8.53, 0.94], [0.23, 2.04, 0.92], [4.05, 2.42, 7.65], [5.51, 0.23, 1.62], [7.96, 1.67, 1.69], [7.64, 3.12, 4.15], [1.73, 1.83, 8.9], [1.83, 4.41, 2.12], [0.31, 9.31, 2.75], [1.38, 6.85, 1.97], [6.21, 1.49, 9.71], [7.11, 4.05, 7.95], [4.8, 3.25, 2.17], [10.3, 0.08, 7.93], [8.99, 7.61, 0.71], [0.7, 10.19, 5.36], [9.0, 1.82, 9.22], [4.33, 5.57, 4.61], [5.83, 9.77, 4.24], [4.39, 7.75, 9.16], [10.36, 3.71, 4.06], [9.48, 2.55, 6.63], [1.2, 4.57, 7.73], [5.2, 1.91, 4.35], [5.99, 4.15, 5.83], [6.51, 5.08, 2.44], [1.61, 2.32, 6.03], [3.74, 5.36, 7.26], [3.35, 1.56, 0.78]], "Sn": [[5.59, 4.03, 3.86], [0.16, 0.87, 9.86], [9.19, 2.72, 2.76], [5.58, 6.08, 6.36], [4.0, 9.29, 5.07], [2.66, 0.95, 7.39], [7.98, 6.31, 1.94], [9.58, 10.01, 4.33], [7.61, 5.4, 9.23], [2.68, 8.82, 9.61], [7.9, 3.59, 6.12], [3.01, 3.93, 8.59], [2.15, 8.62, 2.48], [0.39, 6.26, 8.61], [5.23, 7.54, 0.46], [4.1, 1.33, 2.7], [0.34, 5.38, 3.04], [0.3, 9.01, 7.01], [0.33, 3.85, 6.03], [2.75, 6.37, 5.73], [5.79, 9.02, 8.3], [6.33, 0.69, 5.48]]}}, "density": {"method": "The volume that VASP's r²SCAN+rVV10 gave after the learned potential's quench.", "known_error": "It was 4% from the measured density (root mean square) in 45 oxide glasses and dense films.", "g_per_cm3": 6.19}, "thermal_conductivity": {"method": "Calculated by the harmonic theory of Allen and Feldman, in r²SCAN+rVV10 without spin, by our plane-wave PAW DFT code. That relaxed the cell's atoms again at its volume, to 0.003 eV/Å, and found its force constants by perturbation theory, at 500 eV and Γ. They were interpolated to 4×4×4 wavevectors, with the long-ranged forces of the Born charges. A mode's diffusivity sums its couplings to the others by the heat flux, and we gave that sum's delta function a Gaussian's standard deviation of 1.1 meV, which is four spacings of the lower half of the modes. The modes have Bose–Einstein statistics, and the structure is frozen at every temperature. Anharmonicity, the long free paths of sound waves, any electrons' heat and a film's interfaces are left out.", "known_error": "It usually reads low, and it failed its check on films. For about 55 bulk oxide glasses at room temperature, it gave a median 0.8 of the measured value, and 0.65 to 1.1 for eight in ten. About a quarter of those were measured as diffusivities, which we multiplied by our own heat capacities. For 19 oxide and nitride films the median was 0.8 too, but that range was 0.5 to 1.6, and it predicted the changes between one laboratory's films no better than assuming none. In–Zn and In–Ga–Zn oxides read 0.45 to 0.75, and no oxide of Hf or Zr could be checked. Other temperatures are nearly unchecked, and the cold values can be much lower still, as Si₃N₄'s was at 100 K.", "at_300_k_w_per_m_k": 0.817, "along_x_y_and_z_at_300_k_w_per_m_k": [0.867, 0.783, 0.802], "by_temperature_w_per_m_k": {"100 K": 0.435, "150 K": 0.586, "200 K": 0.691, "250 K": 0.765, "300 K": 0.817, "400 K": 0.882, "500 K": 0.918, "600 K": 0.94}}, "dielectric_response": {"method": "Perturbation theory in r²SCAN+rVV10 by our DFT code, on a shifted 2×2×2 mesh, with the ions' part from the harmonic modes at Γ. One soft mode can dominate that part in a cell.", "known_error": "These weren't themselves checked against measurements. In 356 oxide cells both constants were a median 2% above those of a method in VASP, whose static constant erred by about 25% against measured oxides. That one was 1.6 to 1.8 times too high for five of nine films with much La or Zr, and only 0.4 to 0.6 of the four highest measured constants, those of Nb₂O₅, SrTa₂O₆, LaLuO₃ and a bismuth borate.", "electronic_dielectric_constant": 4.09, "static_dielectric_constant": 15.5, "mean_born_charges_e": {"Ga": 3.11, "O": -2.06, "Sn": 4.1}}, "run_times": ["r²SCAN+rVV10 relaxation, perturbation theory with a field and Allen–Feldman sums in our DFT code (96 atoms): 769 s on 16 vCPUs (AMD EPYC)."]}